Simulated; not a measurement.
{"formula": "Sc4CoRhCu2", "space_group": "R-3m", "property": "magnetocrystalline anisotropy and orbital moments", "method": {"name": "r²SCAN with spin–orbit coupling, in the projected form, by second variation, summed by tetrahedra", "program": "dft", "known_error": "On 20 ferromagnetic metals in our tests, given their measured structures and orders, it had the measured easy direction for 16 and the anisotropy constant within a factor of two for 10, but another order can reverse its sign. r²SCAN has no unique form for spins that can tilt. On 60 random magnets with small cells, in the DFT code but with smearing, older PAW data and coarser k-meshes, the spin–orbit part in its multicollinear form, which we trust less, differed from the projected form's by a median of 21%, and had the other sign for 6. In the projected form, second variation came within 10% of self-consistent runs for 56 of the 58 of those that had both."}, "notes": ["The anisotropy is for 0 K, and includes the dipolar energy. We haven't tested the orbital moments against measurements.", "An element's sites are numbered as they come in the structure.", "The remaining notes are on the crystal's structure and ground state.", "r²SCAN puts the magnetic metals Cr, Fe and Co too low in energy beside many of their compounds, so one that has been made can seem unstable, most of all where that element is among its competing phases.", "r²SCAN can give a metal moments that are too large, or that the real one lacks, and can choose the wrong order."], "caution": "The crystal's structure or ground state is in some doubt; see the notes after the results.", "values": {"anisotropy_constant_MJ_per_m3": -0.11, "anisotropy_energy_meV_per_magnetic_atom": -0.089, "easy_plane_at_right_angles_to": "c", "direction_is_clear_of_the_k_point_error": true, "orbital_moments_μB": {"spins along c": {"Sc1": -0.001, "Sc2": -0.006, "Co": 0.051, "Rh": 0.005}, "spins along a": {"Sc1": -0.004, "Sc2": -0.003, "Co": 0.052, "Rh": 0.005}}}, "structure": {"cell": {"a": 4.539, "c": 22.257}, "sites": [["Sc", "6c", 0, 0, 0.1238], ["Sc", "6c", 0, 0, 0.3739], ["Co", "3a", 0, 0, 0], ["Rh", "3b", 0, 0, 0.5], ["Cu", "6c", 0, 0, 0.2512]], "relaxed_in": "r²SCAN", "starting_structure": "a calculated one from the Alexandria database"}, "ground_state": {"method": "r²SCAN", "program": "dft", "energy_above_hull_meV_per_atom": 22, "magnetic_order": "ferromagnetic", "kind_of_order_is_decided_in_this_method": false}, "notes_on_the_results": {"notes": ["Spin–orbit coupling is added to the collinear state by second variation. In r²SCAN the spin moments within atomic spheres are Sc1 −0.08, Sc2 −0.17, Co 1.39, Rh 0.06 μB.", "The spins lie in the plane at right angles to c. Along c they cost 0.089 meV per magnetic atom more, so K = −0.108 MJ/m³, to within about 0.011 from the k-points and how they are summed.", "In meV per magnetic atom, the energy along a less that along c is made of −0.071 from spin–orbit coupling in second variation with smearing, −0.017 from removing the smearing and −0.001 from the dipolar fields between the atoms (without a sample's shape). Half the change in each element's spin–orbit energy is Sc +0.010, Co +0.000, Rh −0.061, Cu −0.017. That splits what two elements cause together equally between them, and would add up to the first part if second order were exact.", "Orbital moments are means over a site's atoms, projected on orthogonalised (Löwdin) atomic orbitals, in second variation, and positive where parallel to the atom's spin.", "The dipolar part is summed over the spin density of the run without spin–orbit coupling. It leaves out each atom's field on itself, taking an atom to be all the points that lie nearest to it.", "In its projected form, r²SCAN sees the spin density only along the direction that is being tested, so a tilt of the spins away from that direction has no exchange field.", "The finest k-mesh has 2,048 points. The directions' energies are summed on it by tetrahedra, which have no smearing but converge more slowly with the k-mesh. The density, the spin and orbital moments and the elements' shares have a Gaussian smearing of 0.1 eV. The PAW data and the cutoff, of 561 eV, are the defaults of the DFT code.", "The remaining notes are on the crystal's structure and ground state.", "The magnetic order is undecided, since the lowest states are too close to rank with confidence."]}, "run_times": {"this_property": ["r²SCAN single point (8 atoms, 256 k-points, spin-polarised): 44 s on 4 vCPUs (Intel Xeon).", "NumPy and SciPy, dipolar sum over the spin density: 9 s on 4 vCPUs (Intel Xeon).", "r²SCAN single point with force-theorem magnetic anisotropy, continued from the converged state (8 atoms, 256 k-points, 2,048-point k-mesh for the non-self-consistent bands, spin-polarised): 5.1 min on 4 vCPUs (Intel Xeon).", "Together these used 24 vCPU-minutes."]}}